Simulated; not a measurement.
{"title": "Dissociative adsorption, on bare InP(110): MoO₂Cl₂ dissociates at its bond to Cl", "sort": "dissociative adsorption", "process": "Steps of this sort occur in chemical vapour and atomic layer deposition. These molecules and this surface are one of many combinations that were calculated for comparison, and need not be a working process.", "equation": "MoO₂Cl₂ → MoO₂Cl* + Cl*", "notation": "A star marks what is bound to the surface.", "surface": "bare InP(110)", "molecules": ["MoO₂Cl₂, dichlorodioxomolybdenum"], "series": [{"series": "on several surfaces: MoO₂Cl₂ dissociates at its bond to Cl", "what_changes": "the surface", "here": "bare InP(110)"}], "method": {"slab": "The slab was cut from the bulk crystal, with 5 atomic layers and a bare, relaxed back. The lowest 2 are held. The cell has r²SCAN+rVV10's own lattice constants. For this record DFT relaxed all but the 24 held atoms of the slab's 60 (In₃₀P₃₀), in a periodic cell of 12.49 by 11.77 Å at 90° (1.47 nm²) that is 27.5 Å high.", "dft": "Plane-wave PAW DFT in our DFT code, with a cutoff of 540 eV (around which the plane waves fade out), a 2×2 mesh of k-points shifted from Γ by 0.5 and 0.5 of a step, Gaussian smearing of 0.01 eV and a dipole correction. Each gas is one molecule in a box, at the same cutoff. Structures were converged on r²SCAN+rVV10's own forces, to 0.03 eV/Å unless a doubt says otherwise, by our optimiser, in which a learned potential only chooses the next point. Each energy is then a single point with a search for lower electronic states, magnetic ones included. The values in HSE06-D3(BJ), rev-vdW-DF2 and RPBE are such single points on r²SCAN+rVV10's structures, and not those methods' own minima or saddles. RPBE has no dispersion term, so can put a state that dispersion binds, as it does a large adsorbed molecule, far too high.", "search": "Paths were searched with the potential PET-MAD (PET-MAD-S 1.6, learned from r²SCAN without spin), with D3(BJ) added. From 4 choices of reacting atoms it relaxed 224 poses with the bonds half made, tried to climb from 32 of them to saddles, and drove the bonds from 20 other starts, and found 31 paths, repeats included. The choices were of these sorts: with the molecule's Mo brought to a P atom bonded to three In, and its Cl to an In atom bonded to three P, across the bond between those; with the molecule's Mo brought to a P atom bonded to four In, and its Cl to an In atom bonded to three P, across the bond between those. A second learned potential made 156 further searches for saddles and relaxed 200 poses of the adsorbed gas. 7 of the lowest paths were then tried in DFT. The record gives one that runs downhill from the gas if there is one, and otherwise the lowest, preferring those without side reactions. Each saddle has a negative curvature in DFT, and was followed down on both sides. A lower path, or another reaction altogether, may exist. Any barrier between the gas and the path's start wasn't searched for in DFT.", "zero_point_terms": "They are harmonic, from the vibrations of 11 atoms at and around the reacting bonds, with all the others held. Each is for r²SCAN+rVV10's own states, and needn't suit a method whose value is between others.", "warnings": "The optimiser's points go through the program's interface for dynamics, which can warn of a trajectory's energy whenever the search jumps to an unrelated structure. A real change of electronic state at a given structure shows against its single point, and is then listed as a doubt."}, "known_errors": ["This sort of step missed our check against measurements. Against 2 measured activation energies of water's and methanol's sticking on Si(001), with zero-point terms added, r²SCAN+rVV10 was off by 0.45 eV on average (123% of their mean size), and too low in each. On the same structures the error was 0.27 eV (74%) in HSE06-D3(BJ), 0.33 eV (92%) in rev-vdW-DF2, 0.15 eV (40%) in RPBE. An apparent activation energy of sticking is only a rough measure of the saddle's energy from the gas. No precursor was checked.", "In 97 random steps of this kind, searched with one potential, a second search with twice the tries found a path more than 0.1 eV lower, or one with no barrier, in 16, where barriers averaged 0.9 eV. Three slower ones hadn't ended, and neither search can find a mechanism that wasn't among its routes.", "On our structures, mostly of non-metals, VASP's single points repeated 133 of r²SCAN+rVV10's barriers to 0.008 eV on average (1% of their mean size), and 159 reaction energies to 0.012 eV (1%). A finer k-mesh moved such values by under 0.01 eV on average (under 1%), and by 0.17 eV at most.", "Energies are electronic ones, extrapolated to no smearing, with no zero-point, thermal or entropy terms and no spin–orbit coupling. They hold for this slab and coverage, and the slab's size wasn't varied for this case."], "reacting_bonds": {"site_and_mechanism": "with the molecule's Mo brought to a P atom bonded to three In, and its Cl to an In atom bonded to three P, across the bond between those", "bonds_to_form": ["Mo61–P60", "Cl64–In50"], "bonds_to_break": ["Mo61–Cl64"], "bonds_free_to_break_or_stay": ["P60–In50"]}, "outcome": "One saddle was found on the path.", "values": [{"quantity": "barrier", "definition": "The energy of the saddle less that of the path's start.", "eV": {"r²SCAN+rVV10": 0.04, "HSE06-D3(BJ)": 0.06, "rev-vdW-DF2": 0.07, "RPBE": 0.04}, "agreement": "The slab's 3 methods with dispersion span 0.03 eV.", "zero_point_term_to_add_eV": {"r²SCAN+rVV10": 0.0}}, {"quantity": "saddle's energy from the gas", "definition": "The energy of the saddle less that of the reactants apart. It's negative where the saddle lies below the gas's level.", "eV": {"r²SCAN+rVV10": -1.55, "HSE06-D3(BJ)": -1.7, "rev-vdW-DF2": -1.27, "RPBE": -0.19}, "agreement": "The slab's 3 methods with dispersion agree on the sign, and span 0.43 eV, or 28% of r²SCAN+rVV10's value. RPBE, without dispersion, has the same sign as r²SCAN+rVV10.", "zero_point_term_to_add_eV": {"r²SCAN+rVV10": 0.01}}, {"quantity": "reverse barrier", "definition": "The energy of the saddle less that of the path's end.", "eV": {"r²SCAN+rVV10": 0.46, "HSE06-D3(BJ)": 0.46, "rev-vdW-DF2": 0.45, "RPBE": 0.49}, "agreement": "The slab's 3 methods with dispersion span 0.01 eV, or 2% of r²SCAN+rVV10's value.", "zero_point_term_to_add_eV": {"r²SCAN+rVV10": 0.0}}, {"quantity": "adsorption energy", "definition": "The energy of the path's start less that of the reactants apart. It's negative where the gas binds, before it reacts. Only places near the reacting sites were searched.", "eV": {"r²SCAN+rVV10": -1.6, "HSE06-D3(BJ)": -1.76, "rev-vdW-DF2": -1.34, "RPBE": -0.23}, "agreement": "The slab's 3 methods with dispersion agree on the sign, and span 0.42 eV, or 26% of r²SCAN+rVV10's value. RPBE, without dispersion, has the same sign as r²SCAN+rVV10.", "zero_point_term_to_add_eV": {"r²SCAN+rVV10": 0.02}}, {"quantity": "reaction energy", "definition": "The energy of the path's end less that of the reactants apart. It's negative where the step releases energy. The product is the minimum in which this path ends, and may not be the lowest.", "eV": {"r²SCAN+rVV10": -2.01, "HSE06-D3(BJ)": -2.17, "rev-vdW-DF2": -1.72, "RPBE": -0.68}, "agreement": "The slab's 3 methods with dispersion agree on the sign, and span 0.45 eV, or 22% of r²SCAN+rVV10's value. RPBE, without dispersion, has the same sign as r²SCAN+rVV10.", "zero_point_term_to_add_eV": {"r²SCAN+rVV10": 0.01}}], "rate_constants": {"about": "log₁₀ of rates in s⁻¹ over one saddle at one site, by harmonic transition-state theory. Each takes its method's energies, and r²SCAN+rVV10's quantum vibrations of the atoms that the zero-point terms cover, with those under 50 cm⁻¹ raised to that. The spread is that of the methods with dispersion. It isn't the whole error, since tunnelling, other paths, anharmonic motion and the other atoms' entropy are left out. None is given where a barrier is too low for the theory, or from a molecule that the method binds by under 3kT. They haven't been checked against measurements, and aren't rates of growth or etching.", "tables": [{"of": "From the path's start over the saddle. The molecule can desorb instead, so this doesn't rank gases by how readily they react.", "rates": [{"celsius": 100, "log10_per_second": {"r²SCAN+rVV10": 11.9, "HSE06-D3(BJ)": 11.7, "rev-vdW-DF2": 11.5, "RPBE": 11.9}, "spread_in_decades": 0.4}, {"celsius": 200, "log10_per_second": {"r²SCAN+rVV10": 12.0, "HSE06-D3(BJ)": 11.8, "rev-vdW-DF2": 11.7, "RPBE": 12.0}, "spread_in_decades": 0.3}, {"celsius": 300, "log10_per_second": {"r²SCAN+rVV10": 12.1, "HSE06-D3(BJ)": 11.9, "rev-vdW-DF2": 11.9, "RPBE": 12.1}, "spread_in_decades": 0.2}, {"celsius": 400, "log10_per_second": {"r²SCAN+rVV10": 12.1, "HSE06-D3(BJ)": 12.0, "rev-vdW-DF2": 11.9, "RPBE": 12.1}, "spread_in_decades": 0.2}]}, {"of": "Backwards from the path's end over the saddle.", "rates": [{"celsius": 100, "log10_per_second": {"r²SCAN+rVV10": 5.6, "HSE06-D3(BJ)": 5.5, "rev-vdW-DF2": 5.8, "RPBE": 5.2}, "spread_in_decades": 0.3}, {"celsius": 200, "log10_per_second": {"r²SCAN+rVV10": 6.9, "HSE06-D3(BJ)": 6.9, "rev-vdW-DF2": 7.1, "RPBE": 6.6}, "spread_in_decades": 0.2}, {"celsius": 300, "log10_per_second": {"r²SCAN+rVV10": 7.8, "HSE06-D3(BJ)": 7.7, "rev-vdW-DF2": 7.9, "RPBE": 7.5}, "spread_in_decades": 0.2}, {"celsius": 400, "log10_per_second": {"r²SCAN+rVV10": 8.4, "HSE06-D3(BJ)": 8.3, "rev-vdW-DF2": 8.5, "RPBE": 8.2}, "spread_in_decades": 0.2}]}]}, "notes": ["A separate search over sites and conformers found no product of this equation alone that lies more than 0.05 eV below this path's.", "In the potential, 5 of the 31 paths that were found reached the product with no saddle."], "states": {"about": "All of these are r²SCAN+rVV10's, unless a key names another method. An atom's number is its place in the cell, and a bonded neighbour is any atom within about 1.3 times the sum of the covalent radii, which at a saddle can be a mere contact. Energies count from the surface before the step, with any arriving gas far away. An imaginary wavenumber is from DFT's curvature along a direction that the optimiser's model gave, so its size is a lower limit. A slab's gap and edges are those of the whole thin slab at its k-points, surface states and underside included, so they aren't the material's own. Those points omit Γ, so they can overstate even the slab's gap, and serve only to compare states. Where a molecule has no bound empty level, its LUMO is a state of its box. The dipole is the whole cell's, and is positive where its positive end is on top.", "in_order": [{"state": "the surface before the step", "is": "a minimum", "lengths_Å": {"P60–In50": 2.51}, "bonded_neighbours_Å": {"In50": "P60 2.51, P56 2.51, P44 2.52", "P60": "In50 2.51, In54 2.51, In37 2.57"}, "bader_charges_e": {"In50": 0.87, "P60": -0.82}, "gap_eV": {"r²SCAN+rVV10": 1.87, "HSE06-D3(BJ)": 2.25}, "band_edges_from_the_vacuum_eV": {"r²SCAN+rVV10": {"highest_filled": -5.66, "lowest_empty": -3.79}, "HSE06-D3(BJ)": {"highest_filled": -5.86, "lowest_empty": -3.61}}, "dipole_e_Å": 0.0}, {"state": "the arriving gas", "is": "a molecule of MoO₂Cl₂", "lengths_Å": {"Mo61–Cl64": 2.25}, "bonded_neighbours_Å": {"Mo61": "O62 1.68, O63 1.68, Cl65 2.25, Cl64 2.25", "Cl64": "Mo61 2.25"}, "bader_charges_e": {"Mo61": 2.46, "Cl64": -0.48}, "homo_lumo_gap_eV": {"r²SCAN+rVV10": 4.18, "HSE06-D3(BJ)": 5.28}}, {"state": "the path's start", "is": "a minimum", "energy_eV": -1.6, "lengths_Å": {"Mo61–P60": 2.49, "Cl64–In50": 2.81, "Mo61–Cl64": 2.58, "P60–In50": 2.55}, "bonded_neighbours_Å": {"In50": "P56 2.49, P60 2.55, P44 2.57, Cl64 2.81", "P60": "Mo61 2.49, In50 2.55, In37 2.55, In54 2.56", "Mo61": "O63 1.72, O62 1.73, Cl65 2.28, Cl64 2.58, P60 2.49", "Cl64": "Mo61 2.58, In50 2.81"}, "bader_charges_e": {"In50": 1.01, "P60": -0.89, "Mo61": 2.31, "Cl64": -0.62, "sum over the atoms from the gas": -0.58}, "gap_eV": {"r²SCAN+rVV10": 1.16, "HSE06-D3(BJ)": 1.73}, "dipole_e_Å": -0.29, "other_bonds_since_the_reactants": "In49–O63 and In53–O62 formed"}, {"state": "the saddle", "is": "a saddle", "energy_eV": -1.55, "lengths_Å": {"Mo61–P60": 2.41, "Cl64–In50": 2.51, "Mo61–Cl64": 3.08, "P60–In50": 2.62}, "angles_deg": {"Cl64–Mo61–P60": 70, "In50–P60–Mo61": 102, "Mo61–Cl64–In50": 88, "P60–In50–Cl64": 77}, "imaginary_wavenumber_per_cm": 67, "bonded_neighbours_Å": {"In50": "P56 2.50, P44 2.57, P60 2.62, Cl64 2.51", "P60": "Mo61 2.41, In37 2.56, In54 2.57, In50 2.62", "Mo61": "O63 1.71, O62 1.72, Cl65 2.26, P60 2.41", "Cl64": "In50 2.51"}, "bader_charges_e": {"In50": 1.08, "P60": -0.91, "Mo61": 2.25, "Cl64": -0.64, "sum over the atoms from the gas": -0.64}, "gap_eV": {"r²SCAN+rVV10": 1.22, "HSE06-D3(BJ)": 1.74}, "dipole_e_Å": -0.3, "other_bonds_since_the_reactants": "In49–O63 and In53–O62 formed"}, {"state": "the path's end", "is": "a minimum", "energy_eV": -2.01, "lengths_Å": {"Mo61–P60": 2.35, "Cl64–In50": 2.38, "Mo61–Cl64": 4.78, "P60–In50": 2.73}, "bonded_neighbours_Å": {"In50": "Cl64 2.38, P56 2.50, P44 2.54, P60 2.73", "P60": "Mo61 2.35, In54 2.61, In37 2.65, In50 2.73", "Mo61": "O63 1.72, O62 1.72, Cl65 2.24, P60 2.35", "Cl64": "In50 2.38"}, "bader_charges_e": {"In50": 1.12, "P60": -0.89, "Mo61": 2.19, "Cl64": -0.63, "sum over the atoms from the gas": -0.73}, "gap_eV": {"r²SCAN+rVV10": 0.9, "HSE06-D3(BJ)": 1.3}, "dipole_e_Å": -0.22, "other_bonds_since_the_reactants": "In49–O63 and In53–O62 formed"}]}, "structures": {"about": "Positions in Å of the reacting groups and the atoms that hold them, with the vacuum along +z. The slab is periodic in its plane, so two bonded atoms may be printed a cell apart. The minima and saddles are r²SCAN+rVV10's.", "the path's start": "In37 2.05 8.97 12.22; P44 4.17 4.42 12.61; In49 4.13 11.97 14.31; In50 4.28 6.30 14.37; In53 0.09 11.96 14.31; In54 -0.22 6.26 14.07; P56 6.32 7.66 14.79; P60 2.02 7.48 14.29; Mo61 2.24 9.13 16.16; O62 0.86 10.01 15.62; O63 3.59 10.09 15.71; Cl64 3.42 6.98 16.95; Cl65 1.85 9.28 18.39", "the saddle": "In37 2.04 8.98 12.19; P44 4.17 4.44 12.63; In49 4.13 11.94 14.32; In50 4.32 6.23 14.47; In53 0.07 11.99 14.29; In54 -0.26 6.23 14.05; P56 6.33 7.68 14.77; P60 2.00 7.43 14.24; Mo61 2.09 9.03 16.03; O62 0.81 10.07 15.56; O63 3.52 9.94 15.75; Cl64 3.55 6.45 16.85; Cl65 1.59 8.72 18.21", "the path's end": "In37 2.09 8.96 12.25; P44 4.17 4.42 12.51; In49 4.10 12.03 14.30; In50 4.40 5.98 14.51; In53 0.04 12.01 14.27; In54 -0.22 6.27 14.10; P56 6.27 7.62 14.81; P60 2.09 7.44 14.42; Mo61 2.03 9.20 15.97; O62 0.63 10.15 15.65; O63 3.43 10.15 15.65; Cl64 3.76 4.77 16.45; Cl65 2.03 8.34 18.04"}, "run_times": ["search for the step's paths with the learned potential PET-MAD and D3(BJ) (65 atoms): 1,331 s on 16 vCPUs (Intel Xeon).", "first guesses at the step's saddles with the learned potential PET-MAD and D3(BJ) (65 atoms): 163 s on 16 vCPUs (Intel Xeon).", "searches for saddles and their ends with a learned potential, and not DFT, 3 runs (65 atoms): 5 to 232 s each on one shared H100.", "turning groups about their bonds, with no energies: 2 s on 4 vCPUs (Intel Xeon).", "relaxations with a learned potential, and not DFT, 2 runs (65 atoms): 25 to 34 s each on one shared H100.", "checks of the proposed structures with the learned potential PET-MAD and D3(BJ), 2 runs (65 atoms): 13 to 366 s each on 8 vCPUs (AMD EPYC, Intel Xeon).", "r²SCAN+rVV10 relaxation in our DFT code, with the learned potential PET-MAD choosing the steps, 9 runs (60 to 65 atoms): 53 to 211 s each on 16 vCPUs (AMD EPYC, Intel Xeon, Intel Xeon 6975P-C).", "r²SCAN+rVV10 single point in our DFT code, with a search for lower electronic states, 12 runs (60 to 65 atoms): 130 to 727 s each on 16 vCPUs (AMD EPYC, Intel Xeon).", "r²SCAN+rVV10 relaxation of a molecule in our DFT code, with the learned potential PET-MAD choosing the steps (5 atoms): 17 s on 8 vCPUs (AMD EPYC).", "r²SCAN+rVV10 single point of a molecule in our DFT code, with a search for lower electronic states (5 atoms): 25 s on 8 vCPUs (AMD EPYC).", "r²SCAN+rVV10 search for saddles and their ends in our DFT code, with the learned potential PET-MAD choosing the steps (65 atoms): 3,270 s on 16 vCPUs (Intel Xeon).", "search for the lowest product with the learned potential PET-MAD and D3(BJ) (65 atoms): 222 s on 16 vCPUs (AMD EPYC).", "rev-vdW-DF2 single point of a molecule in our DFT code, with a search for lower electronic states (5 atoms): 18 s on 8 vCPUs (AMD EPYC).", "RPBE single point of a molecule in our DFT code, with a search for lower electronic states (5 atoms): 9 s on 8 vCPUs (AMD EPYC).", "HSE06-D3(BJ) single point of a molecule in our DFT code, with a search for lower electronic states (5 atoms): 19 s on 8 vCPUs (AMD EPYC).", "rev-vdW-DF2 single point in our DFT code, with a search for lower electronic states (60 atoms): 112 s on 16 vCPUs (Intel Xeon).", "RPBE single point in our DFT code, with a search for lower electronic states (60 atoms): 103 s on 16 vCPUs (AMD EPYC 9755).", "HSE06-D3(BJ) single point in our DFT code, with a search for lower electronic states (60 atoms): 511 s on 16 vCPUs (AMD EPYC).", "rev-vdW-DF2 single points on 3 structures in our DFT code, with a search for lower electronic states (65 atoms): 318 s on 16 vCPUs (AMD EPYC).", "RPBE single points on 3 structures in our DFT code, with a search for lower electronic states (65 atoms): 886 s on 16 vCPUs (Intel Xeon).", "HSE06-D3(BJ) single points on 3 structures in our DFT code, with a search for lower electronic states (65 atoms): 4,310 s on 16 vCPUs (AMD EPYC 9755).", "r²SCAN+rVV10 force constants by finite differences in our DFT code, 4 runs (60 to 65 atoms): 727 to 2,108 s each on 16 vCPUs (AMD EPYC, AMD EPYC 9755, Intel Xeon).", "r²SCAN+rVV10 force constants by finite differences in our DFT code (5 atoms): 70 s on 8 vCPUs (AMD EPYC)."]}